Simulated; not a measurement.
{"formula": "LiAlBr4", "space_group": "I-4", "property": "electric field gradients and quadrupole couplings", "method": {"name": "r²SCAN+rVV10", "program": "dft", "known_error": "In our tests on 74 crystals, 83 quadrupole couplings of various elements lay typically 10% from the measured ones, and within 25% four times in five, though small ones can be far off."}, "notes": ["The gradients are for atoms at rest. Vzz is the tensor's principal value of largest size. A coupling is the size of eQVzz/h, for the isotope's tabulated quadrupole moment Q (Stone, IAEA, INDC(NDS)-0833, 2021).", "The remaining notes are on the crystal's structure and ground state.", "The gap of a halide in r²SCAN+rVV10 is typically 25 to 35% too narrow, by our tests."], "structure": {"cell": {"a": 5.766, "c": 10.722}, "sites": [["Li", "2a", 0, 0, 0], ["Al", "2c", 0, 0.5, 0.25], ["Br", "8g", 0.2429, 0.2748, 0.128]], "relaxed_in": "r²SCAN+rVV10", "starting_structure": "a calculated one from the Open Quantum Materials Database"}, "values": {"sites": {"Li": {"Vzz_1e21_V_per_m2": -0.007, "asymmetry": 0.0, "isotope": "7Li", "quadrupole_coupling_size_MHz": 0.0072, "highest_NQR_line_MHz": 0.0036}, "Al": {"Vzz_1e21_V_per_m2": 0.084, "asymmetry": 0.0, "isotope": "27Al", "quadrupole_coupling_size_MHz": 0.297, "highest_NQR_line_MHz": 0.089}, "Br": {"Vzz_1e21_V_per_m2": 27.2, "asymmetry": 0.34, "Vzz_axis": "towards a neighbouring Al", "isotope": "79Br", "quadrupole_coupling_size_MHz": 203, "highest_NQR_line_MHz": 104}}}, "ground_state": {"method": "r²SCAN+rVV10", "program": "dft", "energy_above_hull_meV_per_atom": 7, "magnetic_order": "none"}, "notes_on_the_results": {"notes": ["By Löwdin's projections, Br's p orbital along the axis of Vzz holds 1.64 electrons, and the two across it 1.90 each on average. These counts move charge from anions to cations, so they compare only between sites with like neighbours, and to about 0.03 electron. In our tests such counts followed large changes of a gradient, but not always those of about 10%.", "The remaining notes are on the crystal's structure and ground state.", "The crystal lies 7 meV per atom above another structure of this formula, one built by analogy with a form of LiGaBr₄, in space group P2_1/c."]}, "run_times": {"this_property": ["r²SCAN+rVV10 single point with electric field gradients (6 atoms, 245 k-points): 17 s on 4 vCPUs (Intel Xeon).", "r²SCAN+rVV10 single point (6 atoms, 245 k-points): 20 s on 4 vCPUs (Intel Xeon).", "Together these used 2.5 vCPU-minutes."]}}